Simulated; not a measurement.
{"fragment": "Ti(N(CH3)2)Cp", "formula": "TiC7H11N", "abbreviations": {"Cp": "cyclopentadienyl, C5H5"}, "face": "C49-TiSi₂(021)", "about": "Part of a network of reactions for the thermal atomic layer deposition of TiSi2 on itself. The slab was cut from the crystal at rev-vdW-DF2's lattice (a = 3.537, b = 13.585, c = 3.572 Å), and is 8.6 Å thick, with its lowest 56% of atoms held and Si outermost. In rev-vdW-DF2 it had the lowest surface energy, by only 0.1%, of 34 endings of 9 low-index faces that aren't polar, each in its smallest cell, at chemical potentials midway between those of the film's equilibria with its two neighbouring solids. In rev-vdW-DF2's tests of this slab with Cl, CO and an adatom, a finer k-mesh than the energies' moved an energy of adsorption by up to 0.010 eV (0.7%), a wider cell (where the site was the same) by 0.01 eV (0.8%), and more held layers by 0.04 eV (3.3%), where the percentages are of those energies' mean size. By rev-vdW-DF2's static energies this ending would take up more Si even at the film's Si-poor limit, so a lone fragment here binds to a face that would probably be partly covered. The solid TiSi2 of a cycle's reactions is the usual form, against which this one's static energy is -0.015 eV an atom in rev-vdW-DF2. The film is taken to be this form of the crystal, though it may grow in another, or be amorphous.", "method": "Plane-wave PAW DFT. rev-vdW-DF2 made the structures and vibrations, from starts that learned potentials proposed, and r²SCAN+rVV10, optB88-vdW and RPBE are single points on those structures. optB88-vdW is close kin to rev-vdW-DF2, so their agreement shows little, and RPBE has no dispersion, so it binds large fragments too weakly. A star marks what is adsorbed. Each fragment is alone in its cell on a clean face, where a film that grows is crowded and rough. Energies are electronic, with no zero-point energy unless they say so. The slab is Ti30Si60, with its lowest 50 atoms held, in a cell of 1.36 nm² by 25 Å, with a dipole correction. Its k-mesh is 2×2 shifted for structures and 3×3 for energies, which are extrapolated from a Gaussian smearing of 0.2 eV. Each energy had a search for lower electronic states. rev-vdW-DF2's also tested for a magnet, and the other methods have spin only where it found one. Free molecules and solids were relaxed in rev-vdW-DF2 too, in cells and meshes of their own, and each method has one cutoff for them and the slab. Atoms count as bonded within 1.22 times the sum of their covalent radii plus 0.1 Å, and hollows of different stacking aren't told apart. Wavenumbers are with the slab held still, so by the reduced mass the stretch of a bond to one of its atoms is too low, by up to about half where that atom is much the lighter.", "search": "The learned potential PET-MAD relaxed 112 starts, which were made by docking it at random sites. It then tried 96 changes to the lowest. Another learned potential relaxed 144 more starts. DFT relaxed 5 of the proposed structures.", "known_errors": ["Against 9 binding energies of H, O and small molecules on Ru, Rh and Ir, derived from measurements, the mean absolute error was 0.33 eV (29% of the mean size) in rev-vdW-DF2, 0.49 (43%) in r²SCAN+rVV10, 0.33 (29%) in optB88-vdW and 0.29 (25%) in RPBE. In rev-vdW-DF2, all of them were too strong. RPBE's error is mostly that of NH₃ and two alkanes, which it binds too weakly or not at all. In rev-vdW-DF2, 7 differences between them of over 0.2 eV (0.61 on average) were 25% off, and 100% had the right sign. So rev-vdW-DF2 missed our pass mark (0.2 eV and 25%, with differences under 50% off and 85% right in sign). Trends between faces are barely tested. No measured case had a halogen, a precursor or a large ligand, or was on Mo or a compound.", "In all 26 whole reactions that were checked against tabulated enthalpies (of metal halides, carbonyls and RuO₄), all four methods put the way from the gaseous precursor to the film too far uphill, by a mean 1.6 to 1.9 eV a molecule (47% to 57% of the mean size). Their spread doesn't show this error, and how it's shared among the steps is unknown.", "A random 75 early fragments were searched again, about three times as hard and from another seed. In rev-vdW-DF2 that found a state over 0.1 eV lower (3% of a mean formation energy) in 6 of them, by at most 0.8 eV. The larger ones among them had had about 50 to 65 starts on PET-MAD, where later ones have 112."], "first_starts_that_became_something_else_on_PET-MAD": {"Ti(Cp)* + N(CH3)2*": 3, "TiH(cyclo[CCHCHCHCH])(N(CH3)2)*": 3, "Ti(cyclo[CCHCHCHCH])(N(CH3)2)* + H*": 1}, "formation_energy_eV": {"reaction": "Ti(solid) + 7 CH4(g) + NH3(g) → Ti(N(CH3)2)(Cp)* + 10 H2(g)", "rev-vdW-DF2": 4.37, "r²SCAN+rVV10": 5.04, "optB88-vdW": 4.27, "RPBE": 7.02, "range": "2.75 eV, 53% of their mean size (0.77 eV without RPBE)", "signs": "agree"}, "in_rev-vdW-DF2": {"bonded": "Ti to 4 Si and 2 Ti; N to 1 Si", "bonds_to_the_slab_Å": {"Ti1–Si(s)": [2.6, 2.85, 2.85, 2.99], "Ti1–Ti(s)": [2.94, 3.16], "N6–Si(s)": [1.85]}, "own_bonds_Å": {"Ti1–N6": 2.27, "C2–N6": 1.48, "N6–C7": 1.48, "Ti1–C11": 2.44, "Ti1–C13": 2.43, "C11–C13": 1.41, "Ti1–C15": 2.38, "C13–C15": 1.42, "Ti1–C17": 2.37, "C15–C17": 1.42, "Ti1–C19": 2.38, "C11–C19": 1.43, "C17–C19": 1.42}, "bader_charge_e": 0.14, "bader_charges_e": {"Ti1": 1.34, "C2": 0.29, "N6": -1.39, "C7": 0.28, "C11": -0.14, "C13": -0.14, "C15": -0.15, "C17": -0.12, "C19": -0.17}, "work_function_eV": {"clean": 4.95, "with_it": 4.01}, "d_band_centre_of_the_bonded_atoms_when_clean_eV": 1.01, "largest_move_of_a_slab_atom_Å": 0.12, "poses_and_their_eV_above_it_on_the_structures_mesh": [["Ti to 4 Si and 1 Ti; N to 1 Si", 0.0], ["Ti to 4 Si and 2 Ti; N to 1 Si", 0.0], ["Ti to 4 Si and 1 Ti; N to 1 Si", 0.06]], "structure_Å": "Ti1 0.00 0.00 1.08; C2 -2.83 -0.95 2.27; H3 -2.57 -0.87 3.34; H4 -3.93 -0.90 2.20; H5 -2.49 -1.91 1.89; N6 -2.22 0.16 1.52; C7 -2.61 1.44 2.15; H8 -2.16 2.29 1.61; H9 -3.71 1.57 2.12; H10 -2.28 1.47 3.20; C11 1.99 0.31 2.46; H12 2.89 0.82 2.13; C13 1.74 -1.08 2.39; H14 2.41 -1.82 1.96; C15 0.48 -1.34 2.99; H16 0.01 -2.31 3.10; C17 -0.04 -0.10 3.45; H18 -0.96 0.04 4.00; C19 0.87 0.93 3.10; H20 0.77 1.99 3.31; Si(s) -0.58 -0.43 -1.82; Ti(s) -0.78 2.15 -1.10; Ti(s) 1.97 -0.24 -1.08; Si(s) -2.48 0.13 -0.32; Si(s) 0.18 -2.20 -0.28; Si(s) 1.56 2.13 0.02"}, "doubts": ["Some of these results are doubtful; see the notes after them."], "notes_on_the_results": {"doubts": ["In DFT 2 of its 5 starts didn't stay whole, and the lowest of those became Ti(Cp)* + N(CH3)2*, so this minimum may be a high and short-lived one, whose energy is no guide to how strongly the face binds it."]}, "run_times": ["a search for a fragment's poses with the learned potential PET-MAD (110 atoms): 1,000 s on 16 vCPUs (Intel Xeon).", "relaxations with a learned potential, and not DFT (110 atoms): 33 s on one shared H100.", "rev-vdW-DF2 relaxation of a slab, 6 runs (90 to 110 atoms): 52 to 803 s each on 16 vCPUs (AMD EPYC, Intel Xeon).", "rev-vdW-DF2 single point on a slab, with a search for lower electronic states, 4 runs (90 to 110 atoms): 31 to 560 s each on 16 vCPUs (AMD EPYC, Intel Xeon).", "r²SCAN+rVV10 single point on a slab, with a search for lower electronic states, 2 runs (90 to 110 atoms): 119 to 543 s each on 16 vCPUs (AMD EPYC, Intel Xeon).", "optB88-vdW single point on a slab, with a search for lower electronic states, 2 runs (90 to 110 atoms): 33 to 79 s each on 16 vCPUs (AMD EPYC, Intel Xeon).", "RPBE single point on a slab, with a search for lower electronic states, 2 runs (90 to 110 atoms): 41 to 44 s each on 16 vCPUs (AMD EPYC).", "rev-vdW-DF2 force constants of an adsorbate by finite differences in the DFT code, 4 runs (110 atoms): 521 to 1,328 s each on 16 vCPUs (AMD EPYC, Intel Xeon)."]}